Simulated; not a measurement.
{"formula": "C24H20BRb", "space_group": "I-42m", "property": "infrared spectrum", "method": {"name": "r²SCAN+rVV10, from the harmonic vibrations at Γ and the Born charges, with the response to a field in r²SCAN", "program": "dft", "known_error": "In our tests of r²SCAN on 200 measured infrared and Raman lines of 41 crystals, half of the frequencies were within 1.6% and nine in ten within 7%, soft ones worst, but no intensity was compared with a measurement."}, "notes": ["By symmetry, the optical modes are 18A1 + 15B1, seen in Raman spectra alone; 19B2 + 34E, seen in both Raman and infrared spectra; and 15A2, seen in neither.", "Only a few kinds of bond are examined in naming a mode's motion, so it may also stretch others.", "The lines are at their harmonic, transverse frequencies. Stability away from Γ wasn't calculated. Intensities are areas, averaged over directions and for a mole of the formula as it's written. A relative one has the largest as 100, and is null where symmetry forbids the line. Brackets give the direction of the field that is absorbed. Only the main shares of the kinetic energy are given.", "Harmonic stretches of bonds to H lie several per cent above the real ones.", "The remaining notes are on the crystal's structure and ground state.", "The gap in r²SCAN+rVV10 is typically 20 to 30% too narrow, by our tests."], "caution": "Some of these results are doubtful; see the notes after them.", "values": {"infrared_active_lines": 53, "strongest_line_cm-1": 758, "its_intensity_km_per_mol": 290, "total_intensity_km_per_mol": 1821, "highest_polar_longitudinal_frequency_cm-1": 3168, "lines": [{"frequency_cm-1": 69, "symmetry": "E (⊥ c)", "relative_intensity": 0, "raman_active": true, "kinetic_energy": "C 61%, Rb 32%"}, {"frequency_cm-1": 71, "symmetry": "A2", "relative_intensity": null, "raman_active": false, "kinetic_energy": "C 89%", "motion": "turns C₂₄H₂₀B groups"}, {"frequency_cm-1": 75, "symmetry": "B1", "relative_intensity": null, "raman_active": true, "kinetic_energy": "C 88%", "motion": "bends C₂₄H₂₀B groups"}, {"frequency_cm-1": 87, "symmetry": "E (⊥ c)", "relative_intensity": 3, "raman_active": true, "kinetic_energy": "C 70%", "motion": "bends C₂₄H₂₀B groups"}, {"frequency_cm-1": 93, "symmetry": "A2", "relative_intensity": null, "raman_active": false, "kinetic_energy": "C 79%, H 21%", "motion": "bends C₂₄H₂₀B groups"}, {"frequency_cm-1": 99, "symmetry": "E (⊥ c)", "relative_intensity": 3, "raman_active": true, "kinetic_energy": "C 66%, Rb 23%"}, {"frequency_cm-1": 114, "symmetry": "B2 (∥ c)", "relative_intensity": 0, "raman_active": true, "kinetic_energy": "C 86%", "motion": "bends C₂₄H₂₀B groups"}, {"frequency_cm-1": 117, "symmetry": "A1", "relative_intensity": null, "raman_active": true, "kinetic_energy": "C 89%", "motion": "bends C₂₄H₂₀B groups"}, {"frequency_cm-1": 118, "symmetry": "B2 (∥ c)", "relative_intensity": 6, "raman_active": true, "kinetic_energy": "Rb 77%, C 20%"}, {"frequency_cm-1": 148, "symmetry": "E (⊥ c)", "relative_intensity": 1, "raman_active": true, "kinetic_energy": "C 74%, H 17%", "motion": "bends C₂₄H₂₀B groups"}, {"frequency_cm-1": 152, "symmetry": "B1", "relative_intensity": null, "raman_active": true, "kinetic_energy": "C 79%, H 21%", "motion": "bends C₂₄H₂₀B groups"}, {"frequency_cm-1": 220, "symmetry": "E (⊥ c)", "relative_intensity": 6, "raman_active": true, "kinetic_energy": "C 85%", "motion": "bends C₂₄H₂₀B groups"}, {"frequency_cm-1": 223, "symmetry": "A2", "relative_intensity": null, "raman_active": false, "kinetic_energy": "C 85%, H 15%", "motion": "bends C₂₄H₂₀B groups"}, {"frequency_cm-1": 246, "symmetry": "A1", "relative_intensity": null, "raman_active": true, "kinetic_energy": "C 92%", "motion": "bends C₂₄H₂₀B groups"}, {"frequency_cm-1": 253, "symmetry": "B2 (∥ c)", "relative_intensity": 5, "raman_active": true, "kinetic_energy": "C 83%, H 16%", "motion": "bends C₂₄H₂₀B groups"}, {"frequency_cm-1": 272, "symmetry": "E (⊥ c)", "relative_intensity": 1, "raman_active": true, "kinetic_energy": "C 88%", "motion": "bends C₂₄H₂₀B groups"}, {"frequency_cm-1": 278, "symmetry": "A1", "relative_intensity": null, "raman_active": true, "kinetic_energy": "C 84%, H 16%", "motion": "bends C₂₄H₂₀B groups"}, {"frequency_cm-1": 314, "symmetry": "B1", "relative_intensity": null, "raman_active": true, "kinetic_energy": "C 86%", "motion": "bends C₂₄H₂₀B groups"}, {"frequency_cm-1": 396, "symmetry": "A2", "relative_intensity": null, "raman_active": false, "kinetic_energy": "C 69%, H 31%", "motion": "bends C₂₄H₂₀B groups"}, {"frequency_cm-1": 413, "symmetry": "E (⊥ c)", "relative_intensity": 0, "raman_active": true, "kinetic_energy": "C 71%, H 29%", "motion": "bends C₂₄H₂₀B groups"}, {"frequency_cm-1": 421, "symmetry": "B1", "relative_intensity": null, "raman_active": true, "kinetic_energy": "C 72%, H 28%", "motion": "bends C₂₄H₂₀B groups"}, {"frequency_cm-1": 475, "symmetry": "E (⊥ c)", "relative_intensity": 9, "raman_active": true, "kinetic_energy": "C 75%, H 21%", "motion": "bends C₂₄H₂₀B groups"}, {"frequency_cm-1": 502, "symmetry": "B2 (∥ c)", "relative_intensity": 14, "raman_active": true, "kinetic_energy": "C 75%, H 18%", "motion": "bends C₂₄H₂₀B groups"}, {"frequency_cm-1": 555, "symmetry": "A1", "relative_intensity": null, "raman_active": true, "kinetic_energy": "C 78%, H 22%", "motion": "bends C₂₄H₂₀B groups"}, {"frequency_cm-1": 609, "symmetry": "B2 (∥ c)", "relative_intensity": 25, "raman_active": true, "kinetic_energy": "C 74%", "motion": "bends C₂₄H₂₀B groups"}, {"frequency_cm-1": 628, "symmetry": "E (⊥ c)", "relative_intensity": 2, "raman_active": true, "kinetic_energy": "C 85%", "motion": "bends C₂₄H₂₀B groups"}, {"frequency_cm-1": 630, "symmetry": "A2", "relative_intensity": null, "raman_active": false, "kinetic_energy": "C 92%", "motion": "bends C₂₄H₂₀B groups"}, {"frequency_cm-1": 636, "symmetry": "B1", "relative_intensity": null, "raman_active": true, "kinetic_energy": "C 92%", "motion": "bends C₂₄H₂₀B groups"}, {"frequency_cm-1": 638, "symmetry": "E (⊥ c)", "relative_intensity": 10, "raman_active": true, "kinetic_energy": "C 88%", "motion": "bends C₂₄H₂₀B groups"}, {"frequency_cm-1": 683, "symmetry": "A1", "relative_intensity": null, "raman_active": true, "kinetic_energy": "C 92%"}, {"frequency_cm-1": 729, "symmetry": "E (⊥ c)", "relative_intensity": 39, "raman_active": true, "kinetic_energy": "H 51%, C 49%", "motion": "bends C₂₄H₂₀B groups"}, {"frequency_cm-1": 732, "symmetry": "B2 (∥ c)", "relative_intensity": 90, "raman_active": true, "kinetic_energy": "H 67%, C 33%", "motion": "bends C₂₄H₂₀B groups"}, {"frequency_cm-1": 742, "symmetry": "A1", "relative_intensity": null, "raman_active": true, "kinetic_energy": "H 57%, C 43%", "motion": "bends C₂₄H₂₀B groups"}, {"frequency_cm-1": 758, "symmetry": "E (⊥ c)", "relative_intensity": 100, "raman_active": true, "kinetic_energy": "C 48%, H 47%", "motion": "bends C₂₄H₂₀B groups"}, {"frequency_cm-1": 766, "symmetry": "B2 (∥ c)", "relative_intensity": 15, "raman_active": true, "kinetic_energy": "C 71%, H 25%", "motion": "bends C₂₄H₂₀B groups"}, {"frequency_cm-1": 800, "symmetry": "A1", "relative_intensity": null, "raman_active": true, "kinetic_energy": "C 57%, H 43%", "motion": "bends C₂₄H₂₀B groups"}, {"frequency_cm-1": 865, "symmetry": "E (⊥ c)", "relative_intensity": 1, "raman_active": true, "kinetic_energy": "B 52%, C 35%"}, {"frequency_cm-1": 873, "symmetry": "A2", "relative_intensity": null, "raman_active": false, "kinetic_energy": "H 78%, C 22%", "motion": "bends C₂₄H₂₀B groups"}, {"frequency_cm-1": 875, "symmetry": "B2 (∥ c)", "relative_intensity": 17, "raman_active": true, "kinetic_energy": "C 37%, B 36%, H 26%"}, {"frequency_cm-1": 884, "symmetry": "E (⊥ c)", "relative_intensity": 0, "raman_active": true, "kinetic_energy": "H 78%, C 21%", "motion": "bends C₂₄H₂₀B groups"}, {"frequency_cm-1": 886, "symmetry": "B1", "relative_intensity": null, "raman_active": true, "kinetic_energy": "H 79%, C 21%", "motion": "bends C₂₄H₂₀B groups"}, {"frequency_cm-1": 938, "symmetry": "E (⊥ c)", "relative_intensity": 4, "raman_active": true, "kinetic_energy": "H 69%, C 29%", "motion": "bends C₂₄H₂₀B groups"}, {"frequency_cm-1": 947, "symmetry": "B2 (∥ c)", "relative_intensity": 0, "raman_active": true, "kinetic_energy": "H 57%, C 37%", "motion": "bends C₂₄H₂₀B groups"}, {"frequency_cm-1": 951, "symmetry": "A1", "relative_intensity": null, "raman_active": true, "kinetic_energy": "H 71%, C 29%", "motion": "bends C₂₄H₂₀B groups"}, {"frequency_cm-1": 987, "symmetry": "A2", "relative_intensity": null, "raman_active": false, "kinetic_energy": "H 69%, C 31%", "motion": "bends C₂₄H₂₀B groups"}, {"frequency_cm-1": 995, "symmetry": "E (⊥ c)", "relative_intensity": 0, "raman_active": true, "kinetic_energy": "H 71%, C 29%", "motion": "bends C₂₄H₂₀B groups"}, {"frequency_cm-1": 1003, "symmetry": "B1", "relative_intensity": null, "raman_active": true, "kinetic_energy": "H 72%, C 28%", "motion": "bends C₂₄H₂₀B groups"}, {"frequency_cm-1": 1010, "symmetry": "B2 (∥ c)", "relative_intensity": 0, "raman_active": true, "kinetic_energy": "H 69%, C 31%", "motion": "bends C₂₄H₂₀B groups"}, {"frequency_cm-1": 1013, "symmetry": "B2 (∥ c)", "relative_intensity": 1, "raman_active": true, "kinetic_energy": "C 81%, H 19%", "motion": "bends C₂₄H₂₀B groups"}, {"frequency_cm-1": 1013, "symmetry": "A1", "relative_intensity": null, "raman_active": true, "kinetic_energy": "C 60%, H 40%", "motion": "bends C₂₄H₂₀B groups"}, {"frequency_cm-1": 1015, "symmetry": "E (⊥ c)", "relative_intensity": 0, "raman_active": true, "kinetic_energy": "C 91%"}, {"frequency_cm-1": 1016, "symmetry": "E (⊥ c)", "relative_intensity": 4, "raman_active": true, "kinetic_energy": "H 79%, C 21%", "motion": "bends C₂₄H₂₀B groups"}, {"frequency_cm-1": 1019, "symmetry": "A1", "relative_intensity": null, "raman_active": true, "kinetic_energy": "C 52%, H 48%", "motion": "bends C₂₄H₂₀B groups"}, {"frequency_cm-1": 1046, "symmetry": "B2 (∥ c)", "relative_intensity": 5, "raman_active": true, "kinetic_energy": "C 60%, H 39%"}, {"frequency_cm-1": 1046, "symmetry": "E (⊥ c)", "relative_intensity": 6, "raman_active": true, "kinetic_energy": "C 63%, H 36%"}, {"frequency_cm-1": 1048, "symmetry": "A1", "relative_intensity": null, "raman_active": true, "kinetic_energy": "C 67%, H 33%"}, {"frequency_cm-1": 1080, "symmetry": "A2", "relative_intensity": null, "raman_active": false, "kinetic_energy": "H 55%, C 45%"}, {"frequency_cm-1": 1092, "symmetry": "E (⊥ c)", "relative_intensity": 2, "raman_active": true, "kinetic_energy": "H 54%, C 46%", "motion": "bends C₂₄H₂₀B groups"}, {"frequency_cm-1": 1094, "symmetry": "B1", "relative_intensity": null, "raman_active": true, "kinetic_energy": "H 56%, C 44%", "motion": "bends C₂₄H₂₀B groups"}, {"frequency_cm-1": 1128, "symmetry": "A1", "relative_intensity": null, "raman_active": true, "kinetic_energy": "C 74%, H 26%"}, {"frequency_cm-1": 1137, "symmetry": "E (⊥ c)", "relative_intensity": 0, "raman_active": true, "kinetic_energy": "C 63%, H 21%, B 16%"}, {"frequency_cm-1": 1172, "symmetry": "E (⊥ c)", "relative_intensity": 5, "raman_active": true, "kinetic_energy": "H 92%", "motion": "bends C₂₄H₂₀B groups"}, {"frequency_cm-1": 1172, "symmetry": "B1", "relative_intensity": null, "raman_active": true, "kinetic_energy": "H 92%", "motion": "bends C₂₄H₂₀B groups"}, {"frequency_cm-1": 1173, "symmetry": "A2", "relative_intensity": null, "raman_active": false, "kinetic_energy": "H 92%", "motion": "bends C₂₄H₂₀B groups"}, {"frequency_cm-1": 1174, "symmetry": "B2 (∥ c)", "relative_intensity": 21, "raman_active": true, "kinetic_energy": "C 59%, B 23%, H 18%"}, {"frequency_cm-1": 1197, "symmetry": "E (⊥ c)", "relative_intensity": 8, "raman_active": true, "kinetic_energy": "H 86%", "motion": "bends C₂₄H₂₀B groups"}, {"frequency_cm-1": 1198, "symmetry": "A1", "relative_intensity": null, "raman_active": true, "kinetic_energy": "H 86%", "motion": "bends C₂₄H₂₀B groups"}, {"frequency_cm-1": 1200, "symmetry": "B2 (∥ c)", "relative_intensity": 9, "raman_active": true, "kinetic_energy": "H 85%", "motion": "bends C₂₄H₂₀B groups"}, {"frequency_cm-1": 1297, "symmetry": "A2", "relative_intensity": null, "raman_active": false, "kinetic_energy": "C 67%, H 33%", "motion": "stretches C–C antisymmetrically"}, {"frequency_cm-1": 1316, "symmetry": "E (⊥ c)", "relative_intensity": 13, "raman_active": true, "kinetic_energy": "C 65%, H 34%", "motion": "stretches C–C antisymmetrically"}, {"frequency_cm-1": 1316, "symmetry": "B1", "relative_intensity": null, "raman_active": true, "kinetic_energy": "C 66%, H 34%", "motion": "stretches C–C antisymmetrically"}, {"frequency_cm-1": 1348, "symmetry": "B1", "relative_intensity": null, "raman_active": true, "kinetic_energy": "C 56%, H 44%"}, {"frequency_cm-1": 1350, "symmetry": "A2", "relative_intensity": null, "raman_active": false, "kinetic_energy": "C 56%, H 44%"}, {"frequency_cm-1": 1355, "symmetry": "E (⊥ c)", "relative_intensity": 0, "raman_active": true, "kinetic_energy": "C 57%, H 43%"}, {"frequency_cm-1": 1449, "symmetry": "A2", "relative_intensity": null, "raman_active": false, "kinetic_energy": "C 55%, H 45%"}, {"frequency_cm-1": 1451, "symmetry": "E (⊥ c)", "relative_intensity": 21, "raman_active": true, "kinetic_energy": "C 57%, H 43%"}, {"frequency_cm-1": 1458, "symmetry": "B1", "relative_intensity": null, "raman_active": true, "kinetic_energy": "C 58%, H 42%", "motion": "stretches C–C"}, {"frequency_cm-1": 1500, "symmetry": "E (⊥ c)", "relative_intensity": 23, "raman_active": true, "kinetic_energy": "C 54%, H 45%"}, {"frequency_cm-1": 1504, "symmetry": "B2 (∥ c)", "relative_intensity": 19, "raman_active": true, "kinetic_energy": "C 55%, H 45%"}, {"frequency_cm-1": 1504, "symmetry": "A1", "relative_intensity": null, "raman_active": true, "kinetic_energy": "C 55%, H 45%"}, {"frequency_cm-1": 1582, "symmetry": "A2", "relative_intensity": null, "raman_active": false, "kinetic_energy": "C 86%", "motion": "stretches C–C"}, {"frequency_cm-1": 1588, "symmetry": "E (⊥ c)", "relative_intensity": 0, "raman_active": true, "kinetic_energy": "C 86%", "motion": "stretches C–C"}, {"frequency_cm-1": 1590, "symmetry": "B1", "relative_intensity": null, "raman_active": true, "kinetic_energy": "C 86%", "motion": "stretches C–C"}, {"frequency_cm-1": 1605, "symmetry": "E (⊥ c)", "relative_intensity": 5, "raman_active": true, "kinetic_energy": "C 89%", "motion": "stretches C–C"}, {"frequency_cm-1": 1608, "symmetry": "B2 (∥ c)", "relative_intensity": 6, "raman_active": true, "kinetic_energy": "C 88%", "motion": "stretches C–C"}, {"frequency_cm-1": 1610, "symmetry": "A1", "relative_intensity": null, "raman_active": true, "kinetic_energy": "C 89%", "motion": "stretches C–C"}, {"frequency_cm-1": 3131, "symmetry": "B2 (∥ c)", "relative_intensity": 39, "raman_active": true, "kinetic_energy": "H 92%", "motion": "stretches C–H"}, {"frequency_cm-1": 3131, "symmetry": "E (⊥ c)", "relative_intensity": 5, "raman_active": true, "kinetic_energy": "H 92%", "motion": "stretches C–H"}, {"frequency_cm-1": 3134, "symmetry": "A2", "relative_intensity": null, "raman_active": false, "kinetic_energy": "H 92%", "motion": "stretches C–H"}, {"frequency_cm-1": 3134, "symmetry": "A1", "relative_intensity": null, "raman_active": true, "kinetic_energy": "H 92%", "motion": "stretches C–H"}, {"frequency_cm-1": 3138, "symmetry": "E (⊥ c)", "relative_intensity": 56, "raman_active": true, "kinetic_energy": "H 92%", "motion": "stretches C–H"}, {"frequency_cm-1": 3138, "symmetry": "B1", "relative_intensity": null, "raman_active": true, "kinetic_energy": "H 92%", "motion": "stretches C–H"}, {"frequency_cm-1": 3155, "symmetry": "A2", "relative_intensity": null, "raman_active": false, "kinetic_energy": "H 92%", "motion": "stretches C–H"}, {"frequency_cm-1": 3155, "symmetry": "B2 (∥ c)", "relative_intensity": 0, "raman_active": true, "kinetic_energy": "H 92%", "motion": "stretches C–H"}, {"frequency_cm-1": 3156, "symmetry": "E (⊥ c)", "relative_intensity": 4, "raman_active": true, "kinetic_energy": "H 92%", "motion": "stretches C–H"}, {"frequency_cm-1": 3158, "symmetry": "B1", "relative_intensity": null, "raman_active": true, "kinetic_energy": "H 92%", "motion": "stretches C–H"}, {"frequency_cm-1": 3158, "symmetry": "E (⊥ c)", "relative_intensity": 19, "raman_active": true, "kinetic_energy": "H 92%", "motion": "stretches C–H"}, {"frequency_cm-1": 3159, "symmetry": "A1", "relative_intensity": null, "raman_active": true, "kinetic_energy": "H 92%", "motion": "stretches C–H"}, {"frequency_cm-1": 3167, "symmetry": "E (⊥ c)", "relative_intensity": 1, "raman_active": true, "kinetic_energy": "H 91%", "motion": "stretches C–H"}, {"frequency_cm-1": 3167, "symmetry": "A1", "relative_intensity": null, "raman_active": true, "kinetic_energy": "H 91%", "motion": "stretches C–H"}, {"frequency_cm-1": 3168, "symmetry": "B2 (∥ c)", "relative_intensity": 0, "raman_active": true, "kinetic_energy": "H 91%", "motion": "stretches C–H"}]}, "structure": {"cell": {"a": 11.008, "c": 7.984}, "sites": [["Rb", "2a", 0, 0, 0], ["B", "2b", 0, 0, 0.5], ["C", "8i", 0.0824, 0.0824, 0.3729], ["C", "8i", 0.2096, 0.2096, 0.1164], ["C", "16j", 0.0395, 0.1926, 0.3065], ["C", "16j", 0.1014, 0.2554, 0.1812], ["H", "8i", 0.2571, 0.2571, 0.0168], ["H", "16j", 0.0459, 0.2292, 0.6482], ["H", "16j", 0.0644, 0.3398, 0.1328]], "relaxed_in": "r²SCAN+rVV10", "starting_structure": "a measured one from the Crystallography Open Database"}, "ground_state": {"method": "r²SCAN+rVV10", "program": "dft", "energy_above_hull_meV_per_atom": 133, "magnetic_order": "none"}, "notes_on_the_results": {"notes": ["The second strongest line, at 732 cm⁻¹, is 90% as strong as the strongest, so a small error could make them change places.", "The Born charges, as means over directions and each element's atoms, are 0.94 for Rb, 0.69 for B, −0.12 for C and 0.06 for H. A line's dipole needn't follow from the mean Born charges, since their principal values run from 0.43 to 1.20 for B and from −0.49 to 0.26 for C."]}, "run_times": {"this_property": ["r²SCAN+rVV10 finite-difference Γ-point phonons with their ground state (46 atoms, 3×3×3 k-mesh): 2.2 min on 16 vCPUs (AMD EPYC).", "r²SCAN DFPT permittivity and Born charges with their ground state (46 atoms, 3×3×3 k-mesh, further k-points of its own for the field's response): 17 s on 16 vCPUs (AMD EPYC).", "Together these used 40 vCPU-minutes."]}}